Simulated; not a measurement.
{"step": "cyclo[C(CCH)CHCHCHCHCH]* → cyclo[C(CCH)CCHCHCHCH]* + H*", "face": "Mo(110)", "about": "Part of a network of reactions for the thermal atomic layer deposition of Mo on itself. The slab was cut from the crystal at rev-vdW-DF2's lattice (a = 3.149 Å), and is 6.7 Å thick, with its lowest 50% of atoms held. In rev-vdW-DF2's tests of this slab with Cl, CO and an adatom, a finer k-mesh than the energies' moved an energy of adsorption by up to 0.03 eV (1.5%), a wider cell (where the site was the same) by 0.02 eV (0.8%), and more held layers by 0.02 eV (0.9%), where the percentages are of those energies' mean size. ", "method": "Plane-wave PAW DFT in our DFT code. rev-vdW-DF2 made the structures and vibrations, from starts that learned potentials proposed, and r²SCAN+rVV10, optB88-vdW and RPBE are single points on those structures. optB88-vdW is close kin to rev-vdW-DF2, so their agreement shows little, and RPBE has no dispersion, so it binds large fragments too weakly. A star marks what is adsorbed. Each fragment is alone in its cell on a clean face, where a film that grows is crowded and rough. Energies are electronic, with no zero-point energy unless they say so. The slab is Mo64, with its lowest 32 atoms held, in a cell of 1.12 nm² by 22.5 Å, with a dipole correction. Its k-mesh is 2×2 shifted for structures and 3×3 for energies, which are extrapolated from a Gaussian smearing of 0.2 eV. Each energy had a search for lower electronic states. rev-vdW-DF2's also tested for a magnet, and the other methods have spin only where it found one. Wavenumbers are with the slab held still, so by the reduced mass the stretch of a bond to one of its atoms is too low, by up to about half where that atom is much the lighter. Reactants and products are each at their lowest found, and apart, from runs that aren't among those timed here. Free molecules and solids were relaxed in rev-vdW-DF2 too, in cells and meshes of their own, and each method has one cutoff for them and the slab. Atoms count as bonded within 1.22 times the sum of their covalent radii plus 0.1 Å, and hollows of different stacking aren't told apart.", "search": "The learned potential PET-MAD began 18 scans and 40 guesses with the bonds half made, and refined the lowest, which it also tried at 24 other places. Another learned potential climbed from 32 copies of the lowest tops. DFT tried 4 of the lowest paths, and a lower one may exist. Moves between sites and conformers are taken to be faster than the step. One calculator jumped between all these structures, which is the likely cause of any warning on its trajectory's energy.", "known_errors": ["Against 15 barriers of small molecules on Ru, Rh, Ir and NiAl, derived from measurements (three are those of functionals that match molecular beams, one of them RPBE), the mean absolute error was 0.41 eV (46% of the mean size) in rev-vdW-DF2, 0.50 (55%) in r²SCAN+rVV10, 0.35 (39%) in optB88-vdW and 0.16 (18%) in RPBE. On average rev-vdW-DF2 put the 7 from the gas 0.56 eV (77%) too low, the 5 splittings on the surface 0.29 eV (31%) too low and the 3 recombinations 0.28 eV (22%) too high. In rev-vdW-DF2, 29 differences between them of over 0.2 eV (0.87 on average) were 58% off, and 86% had the right sign. So rev-vdW-DF2 missed our pass mark (0.2 eV and 25%, with differences under 50% off and 85% right in sign). RPBE met it. Trends between faces are barely tested. No measured case had a halogen, a precursor or a large ligand, or was on Mo or a silicide.", "A random 162 steps were searched again on PET-MAD alone, about three times as hard and from another seed. In rev-vdW-DF2 its top was over 0.1 eV lower (about 14% of a typical barrier) in 24, and that much higher in 11. Only 10 of the lower ones were converged saddles that lead to the products, and those were at most 0.5 eV lower.", "As a test of the program alone, VASP made r²SCAN+rVV10 single points on the same structures for 1099 steps of smaller fragments without spin. Its barriers differed from our DFT code's by a mean 0.004 eV (0.6% of their mean size), and by at most 0.03."], "outcome": "The top is a saddle that was converged on DFT's forces, with a negative curvature along its mode. DFT relaxations from its two sides gave the structures before and after it. Those could stop at 0.05 eV/Å, so either may be a shelf and no true minimum.", "top_above_the_reactants_eV": {"rev-vdW-DF2": 1.01, "r²SCAN+rVV10": 1.07, "optB88-vdW": 1.07, "RPBE": 1.06, "range": "0.06 eV, 6% of their mean size (0.06 eV without RPBE)"}, "top_above_the_free_molecule_eV": {"rev-vdW-DF2": -4.58, "r²SCAN+rVV10": -5.05, "optB88-vdW": -4.13, "RPBE": -2.44, "range": "2.61 eV, 64% of their mean size (0.92 eV without RPBE)", "signs": "agree"}, "reaction_energy_eV": {"rev-vdW-DF2": 0.17, "r²SCAN+rVV10": 0.15, "optB88-vdW": 0.18, "RPBE": 0.2, "range": "0.05 eV, 29% of their mean size (0.03 eV without RPBE)", "signs": "agree"}, "rates": {"about": "By transition-state theory, at kT/h over the highest in free energy of the top and the two sides, with no tunnelling, diffusion or count of equivalent paths. Where two fragments meet, a constant is per site, and is to be multiplied by both coverages. The adsorbate's atoms vibrate harmonically on a rigid slab, with imaginary modes and those under 50 cm⁻¹ raised to that, which understates the entropy of what is loosely bound.", "°C": [200, 300, 400], "forward": {"rev-vdW-DF2_zero_point_change_to_the_top_eV": -0.16, "rev-vdW-DF2_prefactor_over_the_top_at_300_°C_per_s": "7.9e+12", "log10_rate_constant_per_s": {"rev-vdW-DF2": [3.8, 5.4, 6.6], "r²SCAN+rVV10": [3.1, 4.9, 6.1], "optB88-vdW": [3.1, 4.8, 6.1], "RPBE": [3.2, 4.9, 6.2], "range": [0.7, 0.6, 0.5], "range_without_RPBE": [0.7, 0.6, 0.5]}}, "backward": {"rev-vdW-DF2_zero_point_change_to_the_top_eV": -0.03, "rev-vdW-DF2_prefactor_over_the_top_at_300_°C_per_s": "1.0e+13", "log10_rate_constant_per_s": {"rev-vdW-DF2": [4.3, 5.9, 7.0], "r²SCAN+rVV10": [3.5, 5.2, 6.4], "optB88-vdW": [3.8, 5.5, 6.6], "RPBE": [4.1, 5.7, 6.8], "range": [0.8, 0.7, 0.6], "range_without_RPBE": [0.8, 0.7, 0.6]}}, "from_the_gas": {"about": "Of an ideal gas that is trapped at every collision, and then either leaves or takes this step, on 15 sites a nm².", "collisions_per_site_and_s_at_10_Pa": [8000.0, 7300.0, 6700.0], "log10_chance_per_collision": {"rev-vdW-DF2": [0.0, 0.0, 0.0], "r²SCAN+rVV10": [0.0, 0.0, 0.0], "optB88-vdW": [0.0, 0.0, 0.0], "RPBE": [0.0, 0.0, 0.0], "range": [0.0, 0.0, 0.0], "range_without_RPBE": [0.0, 0.0, 0.0]}}}, "in_rev-vdW-DF2": {"apart": {"cyclo[C(CCH)CHCHCHCHCH]*": "C to 3 Mo (×3); C to 1 Mo (×3); C to 2 Mo (×2)", "cyclo[C(CCH)CCHCHCHCH]*": "C to 3 Mo (×3); C to 1 Mo (×5)", "H*": "H to 3 Mo"}, "along_the_path": {"before": {"eV_against_the_top_on_the_structures_mesh": -1.0, "parting_C5–H6_Å": 1.1, "bonded": "C to 3 Mo (×3); C to 1 Mo (×3); C to 2 Mo (×2)"}, "top": {"eV_against_the_top_on_the_structures_mesh": 0.0, "parting_C5–H6_Å": 1.57, "bonded": "C to 3 Mo (×3); C to 1 Mo (×4); H to 1 Mo; C to 2 Mo"}, "after": {"eV_against_the_top_on_the_structures_mesh": -0.83, "parting_C5–H6_Å": 2.84, "bonded": "C to 3 Mo (×3); C to 1 Mo (×5); H to 3 Mo"}}, "at_the_top": {"bonds_to_the_slab_Å": {"C1–Mo(s)": [2.2, 2.32, 2.33], "C3–Mo(s)": [2.12, 2.23, 2.31], "C4–Mo(s)": [2.14], "C5–Mo(s)": [2.32, 2.41, 2.45], "H6–Mo(s)": [1.85], "C7–Mo(s)": [2.18], "C9–Mo(s)": [2.53], "C11–Mo(s)": [2.32], "C13–Mo(s)": [2.61, 2.69]}, "own_bonds_Å": {"C1–C3": 1.42, "C3–C4": 1.48, "C4–C5": 1.49, "C5–C7": 1.47, "C7–C9": 1.45, "C9–C11": 1.45, "C4–C13": 1.46, "C11–C13": 1.43}, "bader_charge_e": -2.19, "bader_charges_e": {"C1": -0.55, "C3": -0.58, "C4": -0.11, "C5": -0.39, "C7": -0.18, "C9": -0.19, "C11": -0.17, "C13": -0.13}, "work_function_eV": {"clean": 4.84, "with_it": 4.21}, "d_band_centre_of_the_bonded_atoms_when_clean_eV": -0.21, "largest_move_of_a_slab_atom_Å": 0.16, "wavenumbers_cm-1": "1148i 116 172 217 233 263 302 372 433 464 470 482 542 550 576 619 661 675 696 728 765 809 837 876 909 978 1007 1014 1081 1115 1205 1255 1294 1332 1358 1387 1560 2962 2981 3026 3066 3078", "structure_Å": "C1 0.00 0.00 1.64; H2 -0.34 0.22 2.66; C3 1.10 -0.88 1.46; C4 2.11 -1.78 2.05; C5 1.96 -3.22 1.74; H6 0.39 -3.18 1.67; C7 3.04 -4.11 2.21; H8 2.81 -5.07 2.67; C9 4.38 -3.57 2.24; H10 5.18 -4.23 2.61; C11 4.59 -2.14 2.37; H12 5.49 -1.78 2.89; C13 3.46 -1.28 2.27; H14 3.57 -0.23 2.57; Mo(s) -0.47 -1.67 0.09; Mo(s) -1.30 0.91 0.11; Mo(s) 1.41 0.93 0.05; Mo(s) 2.36 -1.63 -0.07; Mo(s) 0.60 -4.17 0.12; Mo(s) 3.31 -4.26 0.05; Mo(s) 5.06 -1.67 0.14"}}, "notes": ["No barrier was sought between the gas and its adsorbed state."], "run_times": ["a search for a fragment's poses with the learned potential PET-MAD (78 atoms): 183 s on 16 vCPUs (AMD EPYC).", "a search for a step's saddles with the learned potential PET-MAD (78 atoms): 318 s on 16 vCPUs (AMD EPYC).", "rev-vdW-DF2 search for a saddle and its ends in our DFT code, with the learned potential PET-MAD choosing the steps, 2 runs (78 atoms): 313 to 577 s each on 16 vCPUs (AMD EPYC).", "rev-vdW-DF2 relaxation of a slab in our DFT code (64 atoms): 29 s on 16 vCPUs (AMD EPYC).", "rev-vdW-DF2 single point on a slab in our DFT code, with a search for lower electronic states, 3 runs (64 to 78 atoms): 19 to 242 s each on 16 vCPUs (AMD EPYC).", "r²SCAN+rVV10 single point on a slab in our DFT code, with a search for lower electronic states, 2 runs (64 to 78 atoms): 123 to 166 s each on 16 vCPUs (AMD EPYC).", "optB88-vdW single point on a slab in our DFT code, with a search for lower electronic states, 2 runs (64 to 78 atoms): 37 to 41 s each on 16 vCPUs (AMD EPYC).", "RPBE single point on a slab in our DFT code, with a search for lower electronic states, 2 runs (64 to 78 atoms): 32 to 37 s each on 16 vCPUs (AMD EPYC).", "searches for saddles and their ends with a learned potential, and not DFT (78 atoms): 13 s on one shared H100.", "rev-vdW-DF2 force constants of an adsorbate by finite differences in our DFT code, 3 runs (78 atoms): 320 to 495 s each on 16 vCPUs (AMD EPYC)."]}